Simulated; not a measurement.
{"formula": "MgZnTe2", "space_group": "P-4m2", "property": "point defect", "of": {"defect": "Zn on Te's site"}, "method": {"name": "r²SCAN+rVV10 supercell at one k-point, searched from several starting structures in PBEsol, corrected for its size, and set against HSE06's band edges", "program": "VASP 6.6.1, with our DFT code for the band edges and the permittivity, and pydefect 0.10.1 for the correction"}, "notes": ["Charges from +2 to −4 were calculated, in a supercell of 48 atoms whose images lie 11.7 Å apart. There, at one mean-value k-point, away from Γ, VASP relaxed 24 defect structures with PBEsol, and then, with r²SCAN+rVV10, the best at each charge that the defect held. A relaxation stops, often at its first step in the second functional, once it is predicted to gain under 4 meV more in the first or 8 meV in the second, and that gain is counted. One that runs out of steps may have up to 50 meV left. The size correction (after Kumagai and Oba) uses a static permittivity of 8.6 to 8.8 by axis.", "The remaining notes are on the crystal's structure and ground state.", "The gap in r²SCAN+rVV10 is typically 20 to 30% too narrow, by our tests.", "With spin–orbit coupling a gap in r²SCAN+rVV10 is usually too narrow, so it needn't be nearer the real one than the gap without."], "caution": "Some of these results are doubtful; see the notes after them.", "structure": {"cell": {"a": 4.409, "c": 6.319}, "sites": [["Mg", "1a", 0, 0, 0], ["Zn", "1c", 0.5, 0.5, 0.5], ["Te", "2g", 0, 0.5, 0.2651]], "relaxed_in": "r²SCAN+rVV10", "starting_structure": "a calculated one, made by putting other elements into a structure from the Materials Project or the Crystallography Open Database and relaxing it with the learned potential PET-OMat"}, "values": {"host_band_gap_eV": 2.54, "stable_charges": [2, 1, 0, -1, -2], "transition_levels": [{"charges": "+2/+1", "above_valence_band_eV": 0.9, "below_conduction_band_eV": 1.64}, {"charges": "+1/0", "above_valence_band_eV": 1.23, "below_conduction_band_eV": 1.31}, {"charges": "0/-1", "above_valence_band_eV": 1.79, "below_conduction_band_eV": 0.75}, {"charges": "-1/-2", "above_valence_band_eV": 2.38, "below_conduction_band_eV": 0.17}], "formation_energy_with_fermi_level_at_valence_band_top_eV": {"+2": 0.8, "+1": 1.71, "0": 2.94, "-1": 4.73, "-2": 7.11}, "formation_energy_with_fermi_level_in_mid_gap_eV": 2.94, "growth_for_these_energies": {"favours_the_defect": "most", "chemical_potentials_from_elements_at_0_K_eV": {"Zn": 0.0, "Te": -1.07}, "in_equilibrium_with": ["the phases into which the crystal would decompose, in its place", "elemental Zn", "solid ZnTe from the Materials Project"]}, "opposite_growth": {"chemical_potentials_from_elements_at_0_K_eV": {"Zn": -0.98, "Te": -0.09}, "in_equilibrium_with": ["the phases into which the crystal would decompose, in its place", "solid MgTe from the Materials Project", "solid ZnTe from the Materials Project", "solid MgTe₂ from the Materials Project"], "adds_to_formation_energy_eV": 1.96}, "unpaired_electrons": {"+2": 0, "+1": 1, "0": 0, "-1": 1, "-2": 0}, "capture_of_a_carrier": {"charge_before": 1, "captures": "electron", "zero_phonon_line_eV": 1.31, "relaxation_energy_eV": 0.47, "mean_phonon_energy_meV": 17, "huang_rhys_factor": 27.4, "classical_barrier_to_nonradiative_capture_eV": 0.38, "emission_peak_if_radiative_eV": 0.84, "emission_width_at_300_K_eV": 0.37}}, "ground_state": {"method": "r²SCAN+rVV10", "program": "our DFT code", "energy_above_hull_meV_per_atom": 21, "magnetic_order": "none"}, "notes_on_the_results": {"notes": ["Aligned by the mean electrostatic potential, HSE06's valence-band top lies 0.27 eV below r²SCAN+rVV10's, and its conduction-band bottom 0.17 eV above r²SCAN+rVV10's, whose gap is 2.11 eV with the supercell's settings. These values leave out spin–orbit coupling, which narrows the ground state's gap by 0.26 eV. Unless it is said below, a deep level stays put while those edges move, so its depth changes by that edge's shift.", "At a charge of −2, it has 2 Zn at 2.34 Å and 2 Mg at 2.68 Å, where Te had 2 Zn at 2.66 Å and 2 Mg at 2.77 Å, and lies 0.4 Å off the site. At a charge of −1, with one unpaired electron and 38% of the atoms' spin on two Zn, it has 2 Zn at 2.36 to 2.39 Å and 2 Mg at 2.77 Å, where Te had 2 Zn at 2.66 Å and 2 Mg at 2.77 Å, and lies 0.5 Å off the site. At a charge of 0, it has 2 Zn at 2.36 to 2.42 Å and 2 Mg at 2.99 Å, where Te had 2 Zn at 2.66 Å and 2 Mg at 2.77 Å, and lies 0.5 Å off the site. At a charge of +1, with one unpaired electron and 60% of the atoms' spin on three Zn, it has 2 Zn at 2.51 to 2.54 Å, where Te had 2 Zn at 2.66 Å and 2 Mg at 2.77 Å (of which 2 Mg are now 3.27 Å away), and lies 0.6 Å off the site. At a charge of +2, it has 2 Zn at 2.81 Å, 1 Mg at 3.13 Å and 2 Te at 3.34 to 3.37 Å, where Te had 2 Zn at 2.66 Å and 2 Mg at 2.77 Å (of which 1 Mg is now 4.34 Å away), and lies 1.2 Å off the site.", "These energies put the crystal 21 meV per atom above its competing phases of other formulas, which is within the functional's error, so it is taken as level with them, which narrows the chemical potentials' range or fixes them.", "At a charge of +1 the defect can capture an electron from the conduction-band bottom, which frees 1.31 eV. The atoms then move, by 5.9 amu^½ Å in mass-weighted distance, and give 0.47 eV to phonons, so the emission peaks at 0.84 eV. Of that relaxation, 0.07 eV is the correction for the cell's size, mostly for the ions' polarisation beyond it. The motion and its forces are only those within the cell. By the forces that set off that motion, the phonons' mean energy is 17 meV, and so the Huang–Rhys factor is 27. That makes the band 0.21 eV wide at half its height in the cold, and 0.37 eV at 300 K. The two states' parabolas cross 0.38 eV up, which is the classical barrier to capture without light. Any error in HSE06's gap passes into these energies. Stiff modes rule the phonons' mean energy, so the Huang–Rhys factor is a lower bound. In our tests in GaN, this method's emission peaks were 0.15 to 0.9 eV too low.", "That near the conduction-band bottom, and at so high a charge, (−1/−2) may not lie in the gap at all, given the error of the correction for the cell's size.", "With the Fermi level at the valence-band top, the formation energy is 10.88 eV at a charge of −3 and 14.40 eV at −4. By these runs those charges are never stable, and in a larger cell the defect may not keep them.", "The level (−1/−2) lies inside r²SCAN's own conduction band, and would leave the gap if it moved with that edge to HSE06's. Only the nearest neighbours are listed, so longer bonds may be left out. HSE06 often makes so wide a gap too narrow, by a few tenths of an eV or, in the widest, by over 2 eV, so levels may lie further from one edge or both than is given, and one just inside the true gap may be missed. The edges' error also passes into the formation energies of charged states, and of those with a shallow or localised carrier.", "The remaining notes are on the crystal's structure and ground state.", "Another structure of this formula, one from Alexandria in space group I-42d, lies 6 meV per atom below the crystal."], "on_the_method": {"known_error": "This sort of defect wasn't checked systematically, but donors' levels deeper than 0.1 eV were 0.4 eV from measured ones on average, and anion vacancies' 0.6 eV; formation energies were 0.5 eV off for Schottky and Frenkel pairs, nearly all in halides, and a like calculation of neutral oxygen vacancies was 0.8 eV off."}}, "run_times": {"this_property": ["Our DFT code, r²SCAN single point, 2 runs (4 atoms): 5 s (72 k-points) and 7 s (294 k-points) on 4 vCPUs (AMD EPYC).", "Our DFT code, r²SCAN single point with band energies, 2 runs (4 atoms, 72 k-points): 5 s (bands at 10 k-points) and 9 s (bands at 63 k-points) on 4 vCPUs (AMD EPYC).", "Our DFT code, HSE06 single point with band energies (4 atoms, 72 k-points, bands at 2 k-points): 29 s on 16 vCPUs (AMD EPYC).", "Our DFT code, r²SCAN single point with band energies (4 atoms, 245 k-points, bands at 4 k-points): 4 s on 4 vCPUs (Intel Xeon 6975P-C).", "Our DFT code, r²SCAN DFPT Γ-point phonons, permittivity and Born charges with their ground state (4 atoms, 108 k-points, 256-point k-mesh for the density and further k-points of its own for the field's response): 42 s on 4 vCPUs (Intel Xeon 6975P-C).", "pydefect, finite-size charge corrections, 34 runs: 2 to 4 s each on 4 vCPUs (AMD EPYC), summing to 87 s.", "Its runs, timed or not, include those on the perfect crystal, and any on an element, but not those behind its hull of competing phases."]}}